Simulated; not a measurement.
{"formula": "Na3CoCl6", "space_group": "P-1", "property": "Bader charges", "method": {"name": "r²SCAN+U (U = 2.3 eV on Co), with Bader's analysis of the density", "program": "our DFT code", "known_error": "In our tests on over 100 crystals, our DFT code's and VASP's mean charges of an element differed by 0.01 e in the median, and by about 0.3 e at most, in perchlorates, where our DFT code's match a calculation with all the electrons."}, "notes": ["A Bader charge is not an oxidation state: in a salt it's usually smaller, and in an alloy it also counts how the atoms share the space.", "Our own script averages the atoms' charges, and gives any maximum of the density on a bond between two like atoms of a non-metal or metalloid to those atoms.", "The remaining notes are on the crystal's structure and ground state.", "The crystal's structure is within 0.1 Å of space group R-3.", "In our tests on five chlorides and bromides, the gap in r²SCAN with a U was up to 1.5 eV too narrow.", "r²SCAN+U can choose the wrong magnetic order, or give one to a crystal that really has none.", "With a U, an order of the d orbitals can distort a crystal far more than it really does."], "values": {"mean_charges_e": {"Na": 0.89, "Co": 1.49, "Cl": -0.69}, "mean_basin_volumes_Å3": {"Na": 9.6, "Co": 9.4, "Cl": 33.1}}, "structure": {"cell": {"a": 7.817, "b": 7.824, "c": 7.899, "alpha": 90.63, "beta": 91.14, "gamma": 90.96}, "sites": [["Na", "2i", 0.0743, 0.5833, 0.7468], ["Na", "2i", 0.2499, 0.9305, 0.419], ["Na", "2i", 0.4205, 0.2563, 0.9287], ["Co", "1a", 0, 0, 0], ["Co", "1h", 0.5, 0.5, 0.5], ["Cl", "2i", 0.0517, 0.9309, 0.7089], ["Cl", "2i", 0.0699, 0.2916, 0.9533], ["Cl", "2i", 0.2136, 0.5659, 0.4191], ["Cl", "2i", 0.2913, 0.9546, 0.0727], ["Cl", "2i", 0.4207, 0.2148, 0.5681], ["Cl", "2i", 0.4351, 0.5832, 0.7861]], "relaxed_in": "r²SCAN+U (U = 2.3 eV on Co)", "starting_structure": "a calculated one from the Alexandria database"}, "ground_state": {"method": "r²SCAN+U", "program": "our DFT code", "energy_above_hull_meV_per_atom": 69, "magnetic_order": "antiferromagnetic"}, "notes_on_the_results": {"notes": ["The remaining notes are on the crystal's structure and ground state.", "The crystal's relaxation began in space group R-3 with 20 atoms in the primitive cell, and didn't keep that symmetry."]}, "run_times": {"this_property": ["Our DFT code, r²SCAN+U single point with Bader charges (40 atoms, 48 k-points, spin-polarised): 3.2 min on 16 vCPUs (Intel Xeon)."]}}